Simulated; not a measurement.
{"title": "On β-ZrF₄(100), one Zr atom takes 2 NMe₂ in exchange for the surface's halide", "sort": "ligand exchange", "process": "A model of a step in thermal atomic layer etching. Materials and reagents are varied systematically, so this pair needn't be a known or workable etch.", "surface": "β-ZrF₄(100). The reacting atom is one of the top Zr atoms, chosen for its low coordination. It starts with 6 F as neighbours, of which 1 F is terminal.", "notation": "Each energy is that of its equation's right side less the left, so it's negative where energy is released. What isn't in square brackets is a gas. NMe₂ is dimethylamide.", "series": [{"series": "On fluorides and fluorinated surfaces, a metal atom takes 2 NMe₂ in exchange for the surface's halide", "what_changes": "the surface", "here": "β-ZrF₄(100)"}, {"series": "On surfaces of ZrF₄, a metal atom takes 2 NMe₂ in exchange for the surface's halide", "what_changes": "the face or the site", "here": "β-ZrF₄(100)"}, {"series": "On β-ZrF₄(100), one Zr atom takes 2 of an anionic ligand in exchange for the surface's halide", "what_changes": "the ligand", "here": "NMe₂"}, {"series": "On β-ZrF₄(100), one Zr atom takes one NMe₂ after another", "what_changes": "their number", "here": 2}], "method": {"slab": "The slab was cut from the crystal, at r²SCAN+rVV10's lattice, as a stoichiometric and nonpolar one whose ending the learned potential PET-MAD chose. Both its sides were relaxed in r²SCAN+rVV10 before its lowest atoms were held. For this record DFT relaxed all but the 54 held atoms of the slab's 160 (Zr₃₂F₁₂₈), in a periodic cell of 12.59 by 12.59 Å at 75° (1.54 nm²) that is 32.5 Å high.", "dft": "Plane-wave PAW DFT in our DFT code, with a cutoff of 570 eV (around which the plane waves fade out), the Γ point alone, Gaussian smearing of 0.02 eV and a dipole correction. Each gas is one molecule in a box, at the same cutoff. Structures were converged on r²SCAN+rVV10's own forces, to 0.03 eV/Å unless a doubt says otherwise, by our optimiser, in which a learned potential only chooses the next point. Each energy is then a single point with a search for lower electronic states, magnetic ones included. The values in HSE06-D3(BJ), rev-vdW-DF2, RPBE and ωB97M-V are such single points on r²SCAN+rVV10's structures, and not those methods' own minima or saddles. RPBE has no dispersion term, so can put a state that dispersion binds, as it does a large adsorbed molecule, far too high.", "search": "Each changed surface was searched with the potential PET-MAD-S 1.6, learned from r²SCAN without spin, with D3(BJ) added, in 144 to 480 relaxations from random starts, short hot dynamics, ligands placed anew and hops of anions. Only forms in which every ligand is whole and bonded to the reacting atom, and no other metal atom has moved by over 1.6 Å, were counted. Those counts include a deeper search, from new starts and with more moves of anions, for the surface with 2 NMe₂ on its Zr atom and 2 F fewer and the surface without its Zr atom and 4 F. The vacancy was also searched without the limit on moves, which gained 0.1 eV at most. Molecules' shapes and spins were searched with the learned potential OrbMol-v2. DFT relaxed the lowest one or few of each, and its own lowest is given. A lower form may exist.", "crystal": "The bulk crystal is ZrF₄ in the space group C2/c, relaxed in r²SCAN+rVV10, with a 3×3×4 mesh of k-points."}, "known_errors": ["This sort missed our check against the temperatures at which chlorosilanes and TiCl₄ begin to etch fluoride powders, which tests only an order. Over 17 cases, the energy of an atom's whole removal from one flat face in r²SCAN+rVV10 put 28 of 38 like pairs (74%) in the measured order, where the mark was 75% and chance gives 50%. Those cases rest on seven slabs, and no other ligand or sort of surface was tested.", "A search with twice the effort and another seed led DFT to a form of one of the changed surfaces over 0.1 eV lower in 11 of 46 repeated cases (by up to 1.33 eV). Those repeats were made without any deeper search. On halides, slabs with 1.5 to 2.1 times the atoms changed 12 cases' energies by 0.076 eV on average (2.1% of their mean size), and by at most 0.22. VASP, on the same structures and where it found the same total moments, changed 26 cases' energies by 0.035 eV on average (1.3% of their mean size), and by at most 0.18. A finer k-mesh changed 24 cases' energies by 0.007 eV on average (0.2% of their mean size), and by at most 0.08.", "With two or more ligands on the atom, one search alone can miss a far lower form. ", "Molecules and crystals passed our check of the changes between like cases, against measured or tabulated enthalpies, which include the vibrations that these energies lack. r²SCAN+rVV10's mean errors, with their shares of the enthalpies' mean size, were 0.17 eV (5%) for 19 sublimations of halides, 0.10 eV (9%) for 13 gaseous dimers and adducts, 0.31 eV (33%) for 9 gas reactions that each exchange two to four F for Cl (half of it from InF₃ alone) and 0.33 eV (35%) for 4 reactions that form gaseous acetylacetonates. In the first two groups its values mostly lie above the enthalpies. On r²SCAN+rVV10's structures the four shares were 4, 8, 50 and 52% in HSE06-D3(BJ); 11, 10, 39 and 46% in rev-vdW-DF2; 43, 42, 41 and 53% in RPBE; 4, 5, 35 and 24% in ωB97M-V.", "Energies are electronic ones, extrapolated to no smearing, with no zero-point, thermal or entropy terms and no spin–orbit coupling. They hold for this slab and coverage, and the slab's size wasn't varied for this case.", "These are differences between minima. No barrier was calculated, nor any decomposition of the ligands, and each gas is the one written molecule, though some would condense or form larger ones."], "values": [{"quantity": "energy to take up the last ligand from its acid", "definition": "[the surface with 1 NMe₂ on its Zr atom and 1 F fewer] + HNMe₂ → [the surface with 2 NMe₂ on its Zr atom and 2 F fewer] + HF", "eV": {"r²SCAN+rVV10": 1.09, "HSE06-D3(BJ)": 1.09, "rev-vdW-DF2": 1.1, "RPBE": 1.87, "ωB97M-V": 1.06}, "agreement": "The 4 methods with dispersion agree on the sign, and span 0.04 eV, or 4% of r²SCAN+rVV10's value. RPBE, without dispersion, has the same sign as r²SCAN+rVV10."}, {"quantity": "energy for the atom to leave with its ligands", "definition": "[the surface with 2 NMe₂ on its Zr atom and 2 F fewer] → [the surface without its Zr atom and 4 F] + ZrF₂(NMe₂)₂", "eV": {"r²SCAN+rVV10": 4.05, "HSE06-D3(BJ)": 3.64, "rev-vdW-DF2": 3.04, "RPBE": 0.14, "ωB97M-V": 4.11}, "agreement": "The 4 methods with dispersion agree on the sign, and span 1.07 eV, or 26% of r²SCAN+rVV10's value. RPBE, without dispersion, has the same sign as r²SCAN+rVV10."}, {"quantity": "energy for the atom to leave as its plain halide", "definition": "[the starting surface] → [the surface without its Zr atom and 4 F] + ZrF₄", "eV": {"r²SCAN+rVV10": 3.45, "HSE06-D3(BJ)": 3.1, "rev-vdW-DF2": 2.56, "RPBE": 0.65, "ωB97M-V": 3.49}, "agreement": "The 4 methods with dispersion agree on the sign, and span 0.93 eV, or 27% of r²SCAN+rVV10's value. RPBE, without dispersion, has the same sign as r²SCAN+rVV10."}, {"quantity": "energy of the whole removal from this site", "definition": "[the starting surface] + 2 HNMe₂ → [the surface without its Zr atom and 4 F] + ZrF₂(NMe₂)₂ + 2 HF", "eV": {"r²SCAN+rVV10": 5.77, "HSE06-D3(BJ)": 5.28, "rev-vdW-DF2": 4.79, "RPBE": 3.13, "ωB97M-V": 5.84}, "agreement": "The 4 methods with dispersion agree on the sign, and span 1.05 eV, or 18% of r²SCAN+rVV10's value. RPBE, without dispersion, has the same sign as r²SCAN+rVV10."}, {"quantity": "energy of the whole removal from the bulk crystal", "definition": "[one Zr atom's share of the bulk crystal] + 2 HNMe₂ → ZrF₂(NMe₂)₂ + 2 HF", "eV": {"r²SCAN+rVV10": 4.91, "HSE06-D3(BJ)": 4.47, "rev-vdW-DF2": 4.11, "RPBE": 2.86, "ωB97M-V": 4.97}, "agreement": "The 4 methods with dispersion agree on the sign, and span 0.86 eV, or 18% of r²SCAN+rVV10's value. RPBE, without dispersion, has the same sign as r²SCAN+rVV10."}, {"quantity": "energy to take up the last ligand from another reagent", "definition": "[the surface with 1 NMe₂ on its Zr atom and 1 F fewer] + Ga(NMe₂)₃ → [the surface with 2 NMe₂ on its Zr atom and 2 F fewer] + GaF(NMe₂)₂", "eV": {"r²SCAN+rVV10": 0.35, "HSE06-D3(BJ)": 0.4, "rev-vdW-DF2": 0.41, "RPBE": 0.96, "ωB97M-V": 0.36}, "agreement": "The 4 methods with dispersion agree on the sign, and span 0.06 eV, or 17% of r²SCAN+rVV10's value. RPBE, without dispersion, has the same sign as r²SCAN+rVV10."}, {"quantity": "energy of the whole removal from this site by that reagent", "definition": "[the starting surface] + 2 Ga(NMe₂)₃ → [the surface without its Zr atom and 4 F] + ZrF₂(NMe₂)₂ + 2 GaF(NMe₂)₂", "eV": {"r²SCAN+rVV10": 4.3, "HSE06-D3(BJ)": 3.92, "rev-vdW-DF2": 3.4, "RPBE": 1.31, "ωB97M-V": 4.44}, "agreement": "The 4 methods with dispersion agree on the sign, and span 1.04 eV, or 24% of r²SCAN+rVV10's value. RPBE, without dispersion, has the same sign as r²SCAN+rVV10."}], "notes": ["In the search for the surface with 2 NMe₂ on its Zr atom and 2 F fewer, the learned potential met a form 0.31 eV below its own lowest, in which a ligand broke up or bonded to another atom than a metal's, and which DFT didn't calculate. That form was passed over, so the state may be metastable."], "states": {"about": "All of these are r²SCAN+rVV10's, unless a key names another method. An atom's number is its place in the cell, and a bonded neighbour is any atom within about 1.3 times the sum of the covalent radii. A slab's gap and edges are those of the whole thin slab at its k-points, surface states and underside included, so they aren't the material's own. Where a molecule has no bound empty level, its LUMO is a state of its box. The dipole is the whole cell's, and is positive where its positive end is on top. Numbers differ from state to state. Positions are those of the reacting atom, its ligands and their bonded neighbours, or of the atoms around a vacancy, with the vacuum along +z.", "each": [{"state": "the starting surface", "formula": "Zr₃₂F₁₂₈", "bonded_neighbours_Å": {"Zr25": "F143 1.87, F133 2.02, F110 2.03, F119 2.04, F124 2.05, F116 2.12"}, "bonds_that_tie_it_to_the_surface_Å": {"Zr25": [2.02, 2.03, 2.04, 2.05, 2.12]}, "bader_charges_e": {"Zr25": 2.88}, "gap_eV": {"r²SCAN+rVV10": 5.56, "HSE06-D3(BJ)": 7.06}, "band_edges_from_the_vacuum_eV": {"r²SCAN+rVV10": {"highest_filled": -10.82, "lowest_empty": -5.26}, "HSE06-D3(BJ)": {"highest_filled": -11.98, "lowest_empty": -4.92}}, "dipole_e_Å": 0.01, "positions_Å": "Zr25 15.18 11.83 17.91; F110 17.09 11.22 18.23; F116 15.98 12.85 16.23; F119 13.26 11.81 17.20; F124 15.23 10.32 16.52; F133 14.82 13.74 18.44; F143 14.66 11.03 19.52"}, {"state": "the surface with 1 NMe₂ on its Zr atom and 1 F fewer", "formula": "Zr₃₂C₂H₆NF₁₂₇", "other_starts_relaxed_by_dft_lie_higher_by_eV": [0.0, 0.0, 0.46], "bonded_neighbours_Å": {"Zr25": "N160 1.97, F132 2.06, F142 2.07, F110 2.07, F123 2.10, F116 2.16, C162 2.70"}, "bonds_that_tie_it_to_the_surface_Å": {"Zr25": [2.06, 2.07, 2.07, 2.1, 2.16]}, "ligands'_bonds_to_metal_atoms_Å": ["NMe₂: N160–Zr25 1.97, C162–Zr25 2.70"], "rise_from_its_starting_place_Å": 0.04, "bader_charges_e": {"Zr25": 2.7, "N160": -1.22, "sum over the ligands": -0.33}, "gap_eV": {"r²SCAN+rVV10": 2.17, "HSE06-D3(BJ)": 3.17}, "dipole_e_Å": 0.55}, {"state": "the surface with 2 NMe₂ on its Zr atom and 2 F fewer", "formula": "Zr₃₂C₄H₁₂N₂F₁₂₆", "other_starts_relaxed_by_dft_lie_higher_by_eV": [0.0, 0.39, 0.66, 0.76], "bonded_neighbours_Å": {"Zr25": "N159 2.00, N168 2.26, F141 2.06, F110 2.08, F123 2.13, F116 2.16, C169 2.81"}, "bonds_that_tie_it_to_the_surface_Å": {"Zr25": [2.06, 2.08, 2.13, 2.16]}, "ligands'_bonds_to_metal_atoms_Å": ["NMe₂: N159–Zr25 2.00", "NMe₂: N168–Zr24 2.31, N168–Zr25 2.26"], "rise_from_its_starting_place_Å": 0.1, "bader_charges_e": {"Zr25": 2.65, "N159": -1.23, "N168": -1.24, "sum over the ligands": -0.9}, "gap_eV": {"r²SCAN+rVV10": 2.04, "HSE06-D3(BJ)": 3.03}, "band_edges_from_the_vacuum_eV": {"r²SCAN+rVV10": {"highest_filled": -6.41, "lowest_empty": -4.36}, "HSE06-D3(BJ)": {"highest_filled": -7.04, "lowest_empty": -4.01}}, "dipole_e_Å": 0.77, "positions_Å": "Zr24 13.83 15.69 17.96; Zr25 15.22 11.80 18.01; F110 17.22 11.25 18.07; F116 16.03 12.90 16.33; F123 15.21 10.33 16.47; F141 13.25 11.77 17.40; N159 15.15 10.75 19.71; C160 16.15 10.59 20.75; C161 13.97 9.96 20.00; H162 17.06 11.14 20.52; H163 16.42 9.53 20.86; H164 15.77 10.95 21.71; H165 13.22 10.03 19.22; H166 14.24 8.90 20.10; H167 13.49 10.28 20.94; N168 14.80 13.82 18.91; C169 16.21 14.12 19.25; C170 14.06 13.61 20.19; H171 16.73 13.24 19.68; H172 16.28 14.90 20.01; H173 16.77 14.45 18.38; H174 14.64 12.99 20.87; H175 13.10 13.12 20.00; H176 13.86 14.56 20.69"}, {"state": "HNMe₂", "formula": "C₂H₇N", "bonded_neighbours_Å": {"H1": "N2 1.01"}, "bader_charges_e": {"H1": 0.34, "N2": -1.03}}, {"state": "HF", "formula": "HF", "bonded_neighbours_Å": {"H1": "F2 0.92"}, "bader_charges_e": {"H1": 0.72, "F2": -0.72}}, {"state": "the surface without its Zr atom and 4 F", "formula": "Zr₃₁F₁₂₄", "other_starts_relaxed_by_dft_lie_higher_by_eV": [0.0, 0.06, 0.11, 0.2], "bonded_neighbours_Å": {"F121": "Zr27 1.91", "F129": "Zr24 1.89", "F109": "Zr21 1.89", "Zr24": "F139 1.89, F129 1.89, F114 2.02, F115 2.12, F140 2.15, F120 2.17", "Zr21": "F109 1.89, F137 1.89, F138 2.05, F110 2.08, F112 2.13, F124 2.15", "Zr23": "F144 1.86, F111 2.04, F113 2.07, F116 2.07, F132 2.08, F123 2.09", "Zr26": "F89 2.03, F69 2.04, F120 2.05, F91 2.05, F67 2.09, F131 2.10, F128 2.11", "F116": "Zr23 2.07, Zr7 2.21"}, "gap_eV": {"r²SCAN+rVV10": 5.34, "HSE06-D3(BJ)": 6.87}, "dipole_e_Å": -0.05, "positions_Å": "Zr21 18.72 9.60 18.00; Zr23 11.12 11.19 16.97; Zr24 13.94 15.61 17.89; Zr26 16.74 14.57 15.05; F109 17.22 10.01 19.06; F116 12.07 10.85 15.17; F121 15.20 10.43 16.27; F129 13.27 13.93 18.42"}, {"state": "ZrF₂(NMe₂)₂", "formula": "ZrC₄H₁₂N₂F₂", "bonded_neighbours_Å": {"Zr1": "F3 1.93, F2 1.94, N4 2.02, N13 2.03"}, "bader_charges_e": {"Zr1": 2.52, "F2": -0.73, "F3": -0.73, "N4": -1.26, "N13": -1.26}, "homo_lumo_gap_eV": {"r²SCAN+rVV10": 4.43, "HSE06-D3(BJ)": 5.39}, "positions_Å": "Zr1 8.00 9.52 9.78; F2 7.43 11.21 9.02; F3 6.63 8.69 10.85; N4 9.73 9.74 10.80; C5 10.70 10.65 10.21; C6 10.18 9.15 12.04; H7 11.64 10.14 9.98; H8 10.93 11.49 10.89; H9 10.32 11.08 9.28; H10 11.10 8.57 11.90; H11 9.42 8.47 12.44; H12 10.38 9.91 12.80; N13 8.43 8.30 8.22; C14 9.63 7.66 7.73; C15 7.27 8.03 7.40; H16 10.47 7.88 8.38; H17 9.88 7.99 6.72; H18 9.51 6.56 7.70; H19 6.38 8.54 7.80; H20 7.03 6.96 7.35; H21 7.40 8.40 6.37"}, {"state": "ZrF₄", "formula": "ZrF₄", "bonded_neighbours_Å": {"Zr1": "F5 1.90, F3 1.90, F2 1.90, F4 1.90"}, "bader_charges_e": {"Zr1": 2.75, "F5": -0.69}}, {"state": "Ga(NMe₂)₃", "formula": "GaC₆H₁₈N₃", "bonded_neighbours_Å": {"Ga1": "N11 1.81, N20 1.81, N2 1.81"}, "bader_charges_e": {"Ga1": 1.65, "N20": -1.27}}, {"state": "GaF(NMe₂)₂", "formula": "GaC₄H₁₂N₂F", "bonded_neighbours_Å": {"Ga1": "F2 1.76, N3 1.79, N12 1.79"}, "bader_charges_e": {"Ga1": 1.75, "F2": -0.75, "N12": -1.28}}]}, "run_times": ["r²SCAN+rVV10 relaxation in our DFT code, with the learned potential PET-MAD choosing the steps, 20 runs (155 to 176 atoms): 52 to 658 s each on 16 vCPUs (AMD EPYC, Intel Xeon).", "r²SCAN+rVV10 single point in our DFT code, with a search for lower electronic states, 20 runs (155 to 176 atoms): 105 to 652 s each on 16 vCPUs (AMD EPYC, AMD EPYC 9755, Intel Xeon).", "search for low forms with the learned potential PET-MAD and D3(BJ), 5 runs (155 to 176 atoms): 1,312 to 4,366 s each on 16 vCPUs (AMD EPYC, Intel Xeon).", "search for low forms with the learned potential PET-MAD and D3(BJ), 3 runs (155 to 160 atoms): 2,904 to 3,748 s each on 32 vCPUs (AMD EPYC).", "rev-vdW-DF2 single point in our DFT code, with a search for lower electronic states, 5 runs (155 to 176 atoms): 51 to 419 s each on 16 vCPUs (AMD EPYC, Intel Xeon).", "RPBE single point in our DFT code, with a search for lower electronic states, 5 runs (155 to 176 atoms): 42 to 166 s each on 16 vCPUs (AMD EPYC, Intel Xeon).", "HSE06-D3(BJ) single point in our DFT code, with a search for lower electronic states, 3 runs (155 to 168 atoms): 21 to 24 s each on one H200.", "ωB97M-V single point in our DFT code, with a search for lower electronic states, 2 runs (160 to 168 atoms): 59 to 61 s each on one H200.", "HSE06-D3(BJ) single point in our DFT code, with a search for lower electronic states (176 atoms): 2,852 s on 16 vCPUs (Intel Xeon).", "a run of our DFT code that needed more memory (176 atoms): 1,078 s on 16 vCPUs (AMD EPYC).", "ωB97M-V single point in our DFT code, with a search for lower electronic states (176 atoms): 4,386 s on 32 vCPUs (Intel Xeon).", "search for a molecule's low forms with the learned potential OrbMol-v2, 6 runs (2 to 28 atoms): 13 to 105 s each on 8 vCPUs (AMD EPYC, Intel Xeon).", "r²SCAN+rVV10 relaxation of a molecule in our DFT code, with the learned potential OrbMol-v2 choosing the steps, 6 runs (2 to 28 atoms): 12 to 55 s each on 16 vCPUs (AMD EPYC).", "r²SCAN+rVV10 single point of a molecule in our DFT code, with a search for lower electronic states, 3 runs (2 to 10 atoms): 32 to 44 s each on 8 vCPUs (AMD EPYC).", "rev-vdW-DF2 single point of a molecule in our DFT code, with a search for lower electronic states, 3 runs (2 to 10 atoms): 18 to 26 s each on 8 vCPUs (AMD EPYC).", "RPBE single point of a molecule in our DFT code, with a search for lower electronic states, 3 runs (2 to 10 atoms): 9 to 13 s each on 8 vCPUs (AMD EPYC).", "HSE06-D3(BJ) single point of a molecule in our DFT code, with a search for lower electronic states, 2 runs (2 to 10 atoms): 19 to 29 s each on 8 vCPUs (AMD EPYC).", "ωB97M-V single point of a molecule in our DFT code, with a search for lower electronic states, 2 runs (2 to 10 atoms): 66 to 83 s each on 8 vCPUs (AMD EPYC).", "HSE06-D3(BJ) single point in our DFT code, with a search for lower electronic states (155 atoms): 22 s on one H100.", "ωB97M-V single point in our DFT code, with a search for lower electronic states, 2 runs (155 atoms): 62 to 63 s each on one H100.", "r²SCAN+rVV10 single point of a molecule in our DFT code, with a search for lower electronic states, 3 runs (20 to 28 atoms): 36 to 76 s each on 16 vCPUs (AMD EPYC).", "rev-vdW-DF2 single point of a molecule in our DFT code, with a search for lower electronic states, 3 runs (20 to 28 atoms): 24 to 47 s each on 16 vCPUs (AMD EPYC, Intel Xeon).", "RPBE single point of a molecule in our DFT code, with a search for lower electronic states, 3 runs (20 to 28 atoms): 15 to 26 s each on 16 vCPUs (AMD EPYC).", "HSE06-D3(BJ) single point of a molecule in our DFT code, with a search for lower electronic states (21 atoms): 93 s on 16 vCPUs (Intel Xeon).", "ωB97M-V single point of a molecule in our DFT code, with a search for lower electronic states (21 atoms): 150 s on 16 vCPUs (AMD EPYC).", "HSE06-D3(BJ) single point of a molecule in our DFT code, with a search for lower electronic states, 3 runs (5 to 28 atoms): 12 to 15 s each on one H200.", "ωB97M-V single point of a molecule in our DFT code, with a search for lower electronic states, 3 runs (5 to 28 atoms): 14 to 29 s each on one H200.", "r²SCAN+rVV10 single point of the bulk crystal in our DFT code, with a search for lower electronic states (30 atoms): 18 s on 16 vCPUs (AMD EPYC).", "rev-vdW-DF2 single point of the bulk crystal in our DFT code, with a search for lower electronic states (30 atoms): 11 s on 16 vCPUs (AMD EPYC).", "RPBE single point of the bulk crystal in our DFT code, with a search for lower electronic states (30 atoms): 10 s on 16 vCPUs (AMD EPYC).", "HSE06-D3(BJ) single point of the bulk crystal in our DFT code, with a search for lower electronic states (30 atoms): 23 s on one H200.", "ωB97M-V single point of the bulk crystal in our DFT code, with a search for lower electronic states (30 atoms): 36 s on one H200."]}